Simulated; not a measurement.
{"material": "amorphous Zr₆₅Hf₂₂Al₁₃ oxide", "family": "optical oxide films and glasses", "design": {"base": "Zr", "second": "Hf", "second_percent": 22, "third": "Al", "third_percent": 13, "fourth": null, "fourth_percent": 0}, "nominal_atomic_percent": {"Al": 4.43, "Hf": 7.5, "O": 65.93, "Zr": 22.15}, "method": "One cell of this glass, which learned potentials quenched from the melt and DFT then relaxed. One cell's values scatter about the glass's. Springs kept the hot anions from pairing. So fast a quench leaves more disorder than a real glass has, and the composition may really crystallise or unmix. VASP then calculated the cells in r²SCAN+rVV10 at one k-point, without spin. A cell counts as relaxed if no force is over 0.15 eV/Å. A learned potential proposes how the ions follow a strain or a field, and directions in which it slides are pinned. That can leave one cell's modulus a fifth too high. The moduli are Voigt's averages, an upper bound. Neighbours are counted within 1.32 times the cation's usual distance to its three nearest anions, and their means are over the cations. The mean bond length averages each kind of bond's median. The formation energy is from the elements' crystals and molecules, whose runs had their own cutoff and k-meshes, with no correction. The electrons' responses are plain r²SCAN's. The spectrum is of independent electrons on a finer mesh, with the empty bands raised by HSE06's shift. Tauc's line is fitted where α is 30,000 to 200,000 per cm, and no gap is given where it ends well below the cells' lowest transitions. The index is at 633 nm, from ε∞ in a finite field, with that spectrum's dispersion.", "check_against_measurements": {"summary": "Against measurements on dense films and bulk glasses of oxides and oxynitrides, this method's mean error, and its root-mean-square error in a change, were: density 1% low and 5% (45 cases); Young's modulus 18% low and 21% (29 cases); index 1% high and 3% (34 cases); dielectric constant κ 3% low and 37% (76 cases); Tauc gap 13% low and 23% (31 cases, and 1 with no value). Over amorphous materials of all sorts, they were 1% high and 2% for 50 bond lengths, and 1% high and 13% for 53 coordination numbers. No formation energy or thermal conductivity was compared.", "properties": {"density": {"bar": "met", "least_change_taken_as_resolved": "12%"}, "Young's modulus": {"bar": "missed, with an error in a change of 21% (23% among films), against a bar of 11% and 64% for predicting no change", "least_change_taken_as_resolved": "26%"}, "refractive index": {"bar": "missed, with an error in a change of 4.1% among films, against a bar of 3.5% and 19% for predicting no change", "least_change_taken_as_resolved": "7%"}, "dielectric constant κ": {"bar": "missed, with an error in a change of 37% (45% among films), against a bar of 15% and 90% for predicting no change", "least_change_taken_as_resolved": "57%"}, "Tauc gap": {"bar": "missed, with an error in a change of 23%, against a bar of 9% and 39% for predicting no change", "least_change_taken_as_resolved": "26%"}, "mean bond length": {"bar": "missed, with an error in a change of 2.7% among films, against a bar of 2% and 22% for predicting no change", "least_change_taken_as_resolved": "4%"}, "mean coordination number": {"bar": "missed, with an error in a change of 13% (15% among films), against a bar of 10% and 69% for predicting no change", "least_change_taken_as_resolved": "17%"}}}, "known_limit": "In the comparison with measurements, five of nine films with much La or Zr had a calculated κ of 1.6 to 1.8 times the measured one, though two of LaLuO₃ had a third too little. So a rise in κ that comes from adding either may not be real.", "atoms_in_the_cell": {"Al": 4, "Hf": 7, "O": 64, "Zr": 22}, "density_g_per_cm3": 6.033, "youngs_modulus_gpa": 149.244, "mean_coordination": 6.152, "mean_bond_length_angstrom": 2.086, "formation_energy_ev_per_atom": -3.63, "static_dielectric_constant": 19.793, "refractive_index": 2.105, "tauc_gap_ev": 5.18, "bulk_modulus_gpa": 145.195, "shear_modulus_gpa": 56.162, "electronic_dielectric_constant": 4.291, "hse06_gap_between_levels_at_gamma_ev": 4.966, "failures": [], "structure_from_the_learned_potential": {"cubic_cell_side_angstrom": 10.652, "positions_angstrom": {"Al": [[3.508, 10.538, 2.424], [6.374, 2.51, 1.746], [5.643, 7.564, 1.289], [6.26, 6.478, 4.149]], "Hf": [[2.936, 6.971, 0.073], [8.367, 8.499, 2.089], [2.669, 3.629, 7.252], [0.109, 4.994, 9.899], [5.689, 10.239, 7.306], [5.342, 4.155, 9.672], [4.982, 2.341, 4.47]], "O": [[4.944, 8.465, 7.272], [3.952, 8.108, 1.319], [5.948, 1.218, 3.072], [8.916, 5.746, 10.276], [0.279, 1.65, 2.751], [0.889, 4.072, 8.238], [1.475, 7.329, 3.977], [3.261, 1.407, 3.33], [5.247, 0.641, 5.628], [6.988, 1.29, 0.472], [4.293, 0.186, 0.867], [4.606, 4.9, 7.254], [2.829, 6.713, 8.719], [5.243, 6.572, 2.698], [2.177, 8.235, 6.661], [3.852, 3.079, 8.792], [10.148, 9.439, 2.22], [2.094, 9.49, 2.373], [7.522, 5.315, 3.545], [8.069, 9.095, 0.048], [10.413, 8.65, 9.933], [8.751, 4.404, 6.564], [1.977, 1.465, 8.148], [6.895, 6.409, 5.917], [8.268, 8.219, 8.017], [9.559, 9.311, 4.948], [7.166, 0.033, 8.808], [4.562, 2.736, 0.462], [1.915, 3.882, 3.067], [1.038, 6.42, 0.285], [5.742, 8.061, 10.146], [2.13, 5.413, 6.327], [8.007, 3.032, 2.554], [3.342, 2.834, 5.509], [4.472, 6.858, 4.926], [2.643, 6.019, 2.091], [9.325, 1.239, 8.109], [1.779, 0.907, 0.501], [10.182, 7.131, 5.936], [10.305, 4.738, 4.382], [7.267, 8.022, 3.959], [6.539, 5.678, 8.811], [2.219, 8.84, 10.077], [6.286, 9.159, 1.87], [4.327, 9.475, 3.66], [8.019, 10.39, 3.053], [9.161, 1.802, 5.018], [10.271, 4.352, 1.528], [0.133, 9.7, 7.539], [7.272, 6.829, 1.137], [0.945, 0.293, 5.128], [4.267, 5.397, 0.178], [9.959, 0.564, 10.607], [6.863, 3.862, 0.425], [9.556, 6.759, 2.366], [7.15, 9.702, 5.947], [4.66, 0.222, 8.987], [0.886, 2.916, 6.05], [9.62, 3.169, 10.073], [6.695, 3.062, 8.404], [5.055, 3.584, 2.803], [10.647, 6.356, 8.313], [1.804, 3.515, 0.252], [6.506, 3.419, 5.343]], "Zr": [[0.594, 5.723, 2.773], [7.596, 7.174, 9.667], [3.457, 7.61, 3.267], [3.432, 4.083, 1.673], [0.792, 8.677, 5.29], [9.712, 0.348, 3.792], [0.386, 1.153, 7.053], [8.26, 7.991, 5.933], [9.174, 9.942, 9.009], [0.836, 9.748, 0.741], [8.489, 3.646, 4.486], [3.823, 6.826, 6.859], [0.096, 5.162, 6.528], [3.352, 1.419, 9.935], [1.139, 8.025, 8.507], [8.264, 5.017, 1.592], [6.259, 10.044, 4.016], [0.256, 2.302, 0.807], [6.747, 4.657, 6.974], [6.013, 10.143, 10.64], [8.008, 2.107, 9.549], [1.685, 2.281, 4.223]]}}, "structure_relaxed_by_dft": {"cubic_cell_side_angstrom": 10.65, "positions_angstrom": {"Al": [[3.508, 10.534, 2.426], [6.344, 2.516, 1.731], [5.65, 7.556, 1.3], [6.243, 6.462, 4.138]], "Hf": [[3.006, 7.009, 0.036], [8.37, 8.501, 2.08], [2.693, 3.65, 7.256], [0.105, 5.002, 9.888], [5.699, 10.263, 7.293], [5.353, 4.148, 9.692], [4.964, 2.332, 4.458]], "O": [[4.946, 8.491, 7.247], [3.972, 8.137, 1.338], [5.953, 1.218, 3.066], [8.907, 5.751, 10.275], [0.277, 1.703, 2.769], [0.908, 4.056, 8.258], [1.486, 7.335, 4.008], [3.252, 1.407, 3.325], [5.247, 0.643, 5.614], [6.968, 1.285, 0.473], [4.293, 0.192, 0.873], [4.587, 4.88, 7.217], [2.89, 6.694, 8.694], [5.217, 6.542, 2.68], [2.167, 8.198, 6.702], [3.837, 3.1, 8.827], [10.143, 9.462, 2.195], [2.093, 9.485, 2.368], [7.514, 5.301, 3.535], [8.064, 9.085, 0.03], [10.414, 8.666, 9.95], [8.726, 4.391, 6.554], [1.992, 1.429, 8.178], [6.867, 6.395, 5.911], [8.256, 8.207, 8.013], [9.546, 9.299, 4.945], [7.171, 0.04, 8.806], [4.588, 2.742, 0.495], [1.971, 3.939, 3.145], [1.083, 6.538, 0.005], [5.715, 8.038, 10.152], [2.114, 5.398, 6.314], [8.032, 3.029, 2.524], [3.335, 2.789, 5.539], [4.463, 6.851, 4.899], [2.548, 6.068, 2.002], [9.343, 1.232, 8.112], [1.77, 0.923, 0.505], [10.163, 7.101, 5.908], [10.283, 4.68, 4.394], [7.257, 8.004, 3.953], [6.515, 5.671, 8.802], [2.257, 8.877, 10.058], [6.298, 9.153, 1.87], [4.325, 9.474, 3.661], [8.024, 10.372, 3.057], [9.11, 1.772, 5.005], [10.335, 4.425, 1.498], [0.128, 9.657, 7.53], [7.277, 6.828, 1.142], [0.938, 0.293, 5.126], [4.308, 5.415, 0.2], [9.942, 0.585, 10.606], [6.875, 3.863, 0.426], [9.568, 6.766, 2.385], [7.151, 9.696, 5.945], [4.676, 0.231, 8.987], [0.873, 2.911, 6.073], [9.605, 3.18, 10.097], [6.693, 3.054, 8.416], [5.059, 3.593, 2.813], [10.581, 6.318, 8.27], [1.839, 3.524, 0.298], [6.484, 3.397, 5.338]], "Zr": [[0.581, 5.727, 2.895], [7.577, 7.165, 9.66], [3.444, 7.613, 3.253], [3.428, 4.127, 1.68], [0.78, 8.673, 5.346], [9.725, 0.337, 3.781], [0.41, 1.13, 7.072], [8.249, 7.973, 5.924], [9.173, 9.929, 9.001], [0.851, 9.75, 0.734], [8.449, 3.612, 4.486], [3.826, 6.844, 6.846], [0.081, 5.12, 6.539], [3.352, 1.417, 9.939], [1.128, 7.951, 8.566], [8.287, 5.012, 1.587], [6.262, 10.04, 4.014], [0.255, 2.316, 0.82], [6.723, 4.642, 6.971], [6.005, 10.136, 10.632], [8.017, 2.089, 9.555], [1.684, 2.295, 4.245]]}}, "run_times": ["melt and quench on the learned potential PET-MAD-S 1.6 (with VASP's single points, to correct its pressure), 6 runs (97 to 102 atoms): 3,889 to 7,579 s each on 4 vCPUs (AMD EPYC, Intel Xeon).", "r²SCAN+rVV10 relaxation in VASP, 6 runs (97 to 102 atoms): 252 to 654 s each on 16 vCPUs (AMD EPYC, Intel Xeon).", "r²SCAN response to a field in VASP, 4 runs (97 to 102 atoms): 1,072 to 1,877 s each on 16 vCPUs (AMD EPYC, Intel Xeon).", "r²SCAN+rVV10 force constants in VASP, 4 runs (97 to 102 atoms): 568 to 700 s each on 16 vCPUs (AMD EPYC, Intel Xeon).", "r²SCAN+rVV10 elastic constants in VASP, 6 runs (97 to 102 atoms): 718 to 1,230 s each on 16 vCPUs (AMD EPYC, Intel Xeon).", "HSE06 levels in VASP, 4 runs (97 to 102 atoms): 240 to 299 s each on 16 vCPUs (AMD EPYC).", "r²SCAN optical spectrum in VASP, 4 runs (97 to 102 atoms): 799 to 1,360 s each on 16 vCPUs (AMD EPYC)."]}